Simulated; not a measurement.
{"formula": "Sr2ZrO4", "space_group": "Pbam", "property": "point defect", "of": {"defect": "Nb on Zr's site"}, "method": {"name": "HSE06 supercell at one k-point, with the atoms held where r²SCAN left them after a search in PBEsol, and corrected for its size", "program": "VASP 6.6.1, with our DFT code for the band gap and the permittivities, and pydefect 0.10.1 for the correction"}, "notes": ["Charges from +1 to −1 were calculated, in a supercell of 84 atoms whose images lie 11.8 Å apart. There, at one mean-value k-point, away from Γ, VASP relaxed eleven defect structures with PBEsol, and then, with r²SCAN, the best at each charge that the defect held. A relaxation stops, often at its first step in the second functional, once it is predicted to gain under 4 meV more in the first or 8 meV in the second, and that gain is counted. One that runs out of steps may have up to 50 meV left. The size correction (after Kumagai and Oba) uses a static permittivity of 12 to 50 by axis.", "Where Nb has a partly filled d or f shell, its levels are less sure, since its structures and spins come from semilocal functionals, and a hybrid too can misplace such a shell.", "Only the nearest neighbours are listed, so longer bonds may be left out.", "The remaining notes are on the crystal's structure and ground state.", "The gap in r²SCAN is typically 20 to 30% too narrow, by our tests."], "caution": "Some of these results are doubtful; see the notes after them.", "structure": {"cell": {"a": 6.052, "b": 10.252, "c": 3.381}, "sites": [["Sr", "4g", 0.0669, 0.3204, 0], ["Zr", "2b", 0, 0, 0.5], ["O", "4g", 0.2146, 0.0458, 0], ["O", "4h", 0.1322, 0.8139, 0.5]], "relaxed_in": "r²SCAN", "starting_structure": "a calculated one from the Open Quantum Materials Database"}, "values": {"host_band_gap_eV": 5.11, "stable_charges": [1, 0, -1], "transition_levels": [{"charges": "+1/0", "above_valence_band_eV": 3.72, "below_conduction_band_eV": 1.39}, {"charges": "0/-1", "above_valence_band_eV": 4.94, "below_conduction_band_eV": 0.17}]}, "ground_state": {"method": "r²SCAN", "program": "our DFT code", "energy_above_hull_meV_per_atom": 30, "magnetic_order": "none"}, "notes_on_the_results": {"notes": ["VASP then ran HSE06 on three of the defect's structures and on the perfect cell, with the atoms held. Those are the states that were stable in r²SCAN or might become so, with any other spin that lay lowest in PBEsol but that neither of the two could hold, and the hybrid hasn't tested any other charge. The valence-band top is the perfect cell's highest level, moved by r²SCAN's step from its k-point to the true top, and the gap of 5.1 eV is HSE06's by our DFT code.", "As the Fermi level rises through the gap, the defect's charge goes from +1 to 0, then −1. (+1/0) lies 3.72 eV above the valence-band top and 1.39 eV below the conduction-band bottom. (0/−1) lies 4.94 eV above the valence-band top and 0.17 eV below the conduction-band bottom.", "Counting from the valence-band top, the study from r²SCAN's energies, in the same gap, has (+1/0) at 3.87 eV; (0/−1) at 4.91 eV.", "At a charge of +1, it has 6 O at 1.99 to 2.09 Å, where Zr had 6 O at 2.07 to 2.18 Å. At a charge of 0, with one unpaired electron and 87% of the atoms' spin on one Nb, it has 6 O at 1.99 to 2.22 Å, where Zr had 6 O at 2.07 to 2.18 Å. At a charge of −1, it has 6 O at 2.00 to 2.34 Å, where Zr had 6 O at 2.07 to 2.18 Å.", "In the study in r²SCAN, the last electron at a charge of −1 is bound hardly more deeply, if at all, than one that traps itself in the perfect crystal, which gains 0.30 eV with its self-interaction avoided. So it may belong or pass to the host, and that charge may not be stable. HSE06 often makes so wide a gap too narrow, by a few tenths of an eV or, in the widest, by over 2 eV, so levels may lie further from one edge or both than is given, and one just inside the true gap may be missed.", "The remaining notes are on the crystal's structure and ground state.", "Another structure of this formula, one built by analogy in space group P4_2/ncm, lies 15 meV per atom below the crystal."], "on_the_method": {"known_error": "Twenty donors' levels were 0.13 eV from measured ones on average, but the eight deeper than 0.1 eV were 0.3 off and the worst 1.2."}}, "run_times": {"this_property": ["Our DFT code, r²SCAN single point (14 atoms, 48 k-points): 11 s on 4 vCPUs (AMD EPYC).", "Our DFT code, HSE06 single point with band energies (14 atoms, 30 k-points, bands at 3 k-points): 43 s on 16 vCPUs (AMD EPYC).", "Our DFT code, r²SCAN single point with band energies (14 atoms, 135 k-points, bands at 4 k-points): 17 s on 4 vCPUs (AMD EPYC).", "Our DFT code, r²SCAN DFPT Γ-point phonons, permittivity and Born charges with their ground state (14 atoms, 48 k-points, further k-points of its own for the field's response): 21 s on 16 vCPUs (AMD EPYC).", "pydefect, finite-size charge corrections, 12 runs: 2 to 4 s each on 4 vCPUs, summing to 33 s.", "Its runs, timed or not, include those on the perfect crystal, and the semilocal search for the defect's structures."]}}